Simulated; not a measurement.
{"formula": "Ag2SnV3S6", "space_group": "P-62m", "property": "electric field gradients and quadrupole couplings", "method": {"name": "r²SCAN", "program": "dft", "known_error": "In our tests on 74 crystals, none a known magnet or with a U, 83 quadrupole couplings lay typically 10% from the measured ones, but small ones can be far off, and in four salts with nearly degenerate d orbitals Fe's Mössbauer splittings were mostly 1.6 to 3 times too large."}, "notes": ["The gradients are for atoms at rest. Vzz is the tensor's principal value of largest size. A coupling is the size of eQVzz/h, for the isotope's tabulated quadrupole moment Q (Stone, IAEA, INDC(NDS)-0833, 2021). A site's number counts its element's sites in the structure's order.", "Spin–orbit coupling is left out, which can move the gradients at and beside Sn. In our tests it moved some heavy elements' by next to nothing, and Bi's in Bi₂Se₃ by over half.", "The remaining notes are on the crystal's structure and ground state.", "Without a U, r²SCAN can turn an insulating sulfide or selenide with moments into a metal, as r²SCAN did GaV₄S₈ in our tests, though most such metals had no gap in HSE06 either."], "caution": "Some of these results are doubtful; see the notes after them.", "values": {"sites": {"Ag": {"Vzz_1e21_V_per_m2": -6.74, "asymmetry": 0.03}, "Sn": {"Vzz_1e21_V_per_m2": 10.5, "asymmetry": 0.06}, "V": {"Vzz_1e21_V_per_m2": -3.87, "asymmetry": 0.16, "Vzz_axis": "along c", "isotope": "51V", "quadrupole_coupling_size_MHz": 4.87, "highest_NQR_line_MHz": 1.04}, "S1": {"Vzz_1e21_V_per_m2": 0.99, "asymmetry": 0.05, "isotope": "33S", "quadrupole_coupling_size_MHz": 1.67, "highest_NQR_line_MHz": 0.835}, "S2": {"Vzz_1e21_V_per_m2": 2.54, "asymmetry": 0.04, "isotope": "33S", "quadrupole_coupling_size_MHz": 4.26, "highest_NQR_line_MHz": 2.13}}}, "structure": {"cell": {"a": 5.503, "c": 8.099}, "sites": [["Ag", "2c", "1/3", "2/3", 0], ["Sn", "1a", 0, 0, 0], ["V", "3g", 0.3393, 0, 0.5], ["S", "2e", 0, 0, 0.3285], ["S", "4h", "1/3", "2/3", 0.3177]], "relaxed_in": "r²SCAN", "starting_structure": "a calculated one, made by putting other elements into a structure from the Materials Project or the Crystallography Open Database and relaxing it with the learned potential PET-OMat"}, "ground_state": {"method": "r²SCAN", "program": "dft", "energy_above_hull_meV_per_atom": 130, "magnetic_order": "antiferromagnetic"}, "notes_on_the_results": {"notes": ["By Löwdin's projections, V's d orbitals hold 3.94 electrons, and dxy + dx²−y² − (dxz + dyz)/2 − dz² is −0.06, with z along the axis of Vzz. These counts move charge from anions to cations, so they compare only between sites with like neighbours, and to about 0.03 electron. A positive imbalance makes Vzz more positive, but uneven p orbitals, which aren't counted, often outweigh it.", "At Ag, Sn, S1 and S2, a coarser mesh of k-points may change the gradient by up to a quarter, or by 0.04 × 10²¹ V/m² where it is small.", "The gradients are those of the magnetic state, whose order, uneven filling of the orbitals or slight distortion can give a site a gradient or an asymmetry that the structure's symmetry forbids. Where it makes a site's atoms differ, the largest is given. Vzz runs from −3.87 to −3.69 at V. An NQR line leaves out the hyperfine field of that order, which would split it.", "The remaining notes are on the crystal's structure and ground state.", "DFT often gives a metal weak moments that the real one lacks, so this one's may not be real.", "In its magnetic order, a distortion shifts atoms by up to 0.02 Å, which is averaged out in the structure that is given."]}, "run_times": {"this_property": ["r²SCAN single point with electric field gradients, 2 runs (24 atoms, spin-polarised): 3.6 min (224 k-points) and 6.8 min (450 k-points) on 16 vCPUs (AMD EPYC).", "r²SCAN single point (24 atoms, 300 k-points, spin-polarised): 4.5 min on 16 vCPUs (AMD EPYC).", "Together these used 4.0 vCPU-hours."]}}